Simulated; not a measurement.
{"step": "cyclo[C(C)CCHC(CC)CHCH]* → CCHC(CC)CHCHCC*", "face": "Ru(0001)", "about": "Part of a network of reactions for the thermal atomic layer deposition of Ru on itself. The slab was cut from the crystal at rev-vdW-DF2's lattice (a = 2.711, c = 4.276 Å), and is 6.4 Å thick, with its lowest 50% of atoms held. In rev-vdW-DF2's tests of this slab with Cl, CO and an adatom, a finer k-mesh than the energies' moved an energy of adsorption by up to 0.01 eV (0.5%), a wider cell (where the site was the same) by 0.01 eV (0.6%), and more held layers by 0.07 eV (3.3%), where the percentages are of those energies' mean size.", "method": "Plane-wave PAW DFT in our DFT code. rev-vdW-DF2 made the structures and vibrations, from starts that learned potentials proposed, and r²SCAN+rVV10, optB88-vdW and RPBE are single points on those structures. optB88-vdW is close kin to rev-vdW-DF2, so their agreement shows little, and RPBE has no dispersion, so it binds large fragments too weakly. A star marks what is adsorbed. Each fragment is alone in its cell on a clean face, where a film that grows is crowded and rough. Energies are electronic, with no zero-point energy unless they say so. The slab is Ru64, with its lowest 32 atoms held, in a cell of 1.02 nm² by 22.5 Å, with a dipole correction. Its k-mesh is 2×2 shifted for structures and 3×3 shifted for energies, which are extrapolated from a Gaussian smearing of 0.2 eV. Each energy had a search for lower electronic states. rev-vdW-DF2's also tested for a magnet, and the other methods have spin only where it found one. Wavenumbers are with the slab held still, so by the reduced mass the stretch of a bond to one of its atoms is too low, by up to about half where that atom is much the lighter. Reactants and products are each at their lowest found, and apart, from runs that aren't among those timed here. Atoms count as bonded within 1.22 times the sum of their covalent radii plus 0.1 Å, and hollows of different stacking aren't told apart.", "search": "The learned potential PET-MAD began 18 scans and 40 guesses with the bonds half made, and refined the lowest, which it also tried at 24 other places. Another learned potential climbed from 32 copies of the lowest tops. DFT tried 2 of the lowest paths, and a lower one may exist. Moves between sites and conformers are taken to be faster than the step. One calculator jumped between all these structures, which is the likely cause of any warning on its trajectory's energy.", "known_errors": ["Against 15 barriers of small molecules on Ru, Rh, Ir and NiAl, derived from measurements (three are those of functionals that match molecular beams, one of them RPBE), the mean absolute error was 0.41 eV (46% of the mean size) in rev-vdW-DF2, 0.50 (55%) in r²SCAN+rVV10, 0.35 (39%) in optB88-vdW and 0.16 (18%) in RPBE. On average rev-vdW-DF2 put the 7 from the gas 0.56 eV (77%) too low, the 5 splittings on the surface 0.29 eV (31%) too low and the 3 recombinations 0.28 eV (22%) too high. In rev-vdW-DF2, 29 differences between them of over 0.2 eV (0.87 on average) were 58% off, and 86% had the right sign. So rev-vdW-DF2 missed our pass mark (0.2 eV and 25%, with differences under 50% off and 85% right in sign). RPBE met it. Trends between faces are barely tested. No measured case had a halogen, a precursor or a large ligand, or was on Mo or a silicide.", "A random 162 steps were searched again on PET-MAD alone, about three times as hard and from another seed. In rev-vdW-DF2 its top was over 0.1 eV lower (about 14% of a typical barrier) in 24, and that much higher in 11. Only 10 of the lower ones were converged saddles that lead to the products, and those were at most 0.5 eV lower.", "As a test of the program alone, VASP made r²SCAN+rVV10 single points on the same structures for 1099 steps of smaller fragments without spin. Its barriers differed from our DFT code's by a mean 0.004 eV (0.6% of their mean size), and by at most 0.03."], "outcome": "The top is a saddle that was converged on DFT's forces, with a negative curvature along its mode. DFT relaxations from its two sides gave the structures before and after it. Those could stop at 0.05 eV/Å, so either may be a shelf and no true minimum.", "top_above_the_reactants_eV": {"rev-vdW-DF2": 1.07, "r²SCAN+rVV10": 1.14, "optB88-vdW": 0.95, "RPBE": 0.83, "range": "0.31 eV, 31% of their mean size (0.19 eV without RPBE)"}, "reaction_energy_eV": {"rev-vdW-DF2": -0.1, "r²SCAN+rVV10": -0.18, "optB88-vdW": -0.12, "RPBE": -0.15, "range": "0.08 eV, 58% of their mean size (0.08 eV without RPBE)", "signs": "agree"}, "rates": {"about": "By transition-state theory, at kT/h over the highest in free energy of the top and the two sides, with no tunnelling, diffusion or count of equivalent paths. Where two fragments meet, a constant is per site, and is to be multiplied by both coverages. The adsorbate's atoms vibrate harmonically on a rigid slab, with imaginary modes and those under 50 cm⁻¹ raised to that, which understates the entropy of what is loosely bound.", "°C": [200, 300, 400], "forward": {"rev-vdW-DF2_zero_point_change_to_the_top_eV": -0.05, "rev-vdW-DF2_prefactor_over_the_top_at_300_°C_per_s": "2.2e+13", "log10_rate_constant_per_s": {"rev-vdW-DF2": [2.4, 4.3, 5.8], "r²SCAN+rVV10": [1.6, 3.7, 5.2], "optB88-vdW": [3.6, 5.4, 6.7], "RPBE": [4.9, 6.5, 7.5], "range": [3.3, 2.8, 2.3], "range_without_RPBE": [2.0, 1.7, 1.5]}}, "backward": {"rev-vdW-DF2_zero_point_change_to_the_top_eV": -0.02, "rev-vdW-DF2_prefactor_over_the_top_at_300_°C_per_s": "1.4e+13", "log10_rate_constant_per_s": {"rev-vdW-DF2": [0.8, 3.0, 4.6], "r²SCAN+rVV10": [-0.7, 1.8, 3.5], "optB88-vdW": [2.0, 4.0, 5.4], "RPBE": [2.9, 4.7, 6.0], "range": [3.6, 2.9, 2.5], "range_without_RPBE": [2.7, 2.2, 1.9]}}}, "in_rev-vdW-DF2": {"apart": {"cyclo[C(C)CCHC(CC)CHCH]*": "C to 3 Ru (×4); C to 1 Ru (×4)", "CCHC(CC)CHCHCC*": "C to 3 Ru (×5); C to 1 Ru (×4)"}, "along_the_path": {"before": {"eV_against_the_top_on_the_structures_mesh": -0.78, "parting_C6–C7_Å": 1.47, "bonded": "C to 3 Ru (×2); C to 2 Ru (×2); C to 1 Ru (×2)"}, "top": {"eV_against_the_top_on_the_structures_mesh": 0.0, "parting_C6–C7_Å": 2.0, "bonded": "C to 3 Ru (×3); C to 2 Ru; C to 1 Ru (×2)"}, "after": {"eV_against_the_top_on_the_structures_mesh": -0.36, "parting_C6–C7_Å": 2.76, "bonded": "C to 3 Ru (×3); C to 2 Ru (×2); C to 1 Ru (×2)"}}, "at_the_top": {"bonds_to_the_slab_Å": {"C1–Ru(s)": [1.91, 2.24, 2.28], "C2–Ru(s)": [2.17, 2.26], "C4–Ru(s)": [2.16], "C6–Ru(s)": [2.01, 2.12, 2.21], "C7–Ru(s)": [2.12], "C8–Ru(s)": [2.02, 2.02, 2.14]}, "own_bonds_Å": {"C1–C2": 1.34, "C2–C3": 1.42, "C3–C4": 1.49, "C4–C6": 1.42, "C7–C8": 1.38, "C7–C9": 1.4, "C3–C11": 1.43, "C9–C11": 1.39}, "bader_charge_e": -1.59, "bader_charges_e": {"C1": -0.41, "C2": -0.29, "C3": 0.01, "C4": -0.09, "C6": -0.41, "C7": -0.18, "C8": -0.44, "C9": 0.03, "C11": -0.01}, "work_function_eV": {"clean": 5.3, "with_it": 4.68}, "d_band_centre_of_the_bonded_atoms_when_clean_eV": -1.46, "largest_move_of_a_slab_atom_Å": 0.13, "wavenumbers_cm-1": "412i 113 180 232 248 255 312 351 383 394 424 438 469 487 533 541 572 619 704 721 746 841 850 966 1101 1124 1169 1228 1296 1325 1415 1477 1561 3020 3063 3081", "structure_Å": "C1 0.00 0.00 1.48; C2 1.12 -0.62 1.88; C3 1.56 -1.85 2.42; C4 2.95 -2.24 2.08; H5 3.77 -1.78 2.64; C6 3.11 -3.49 1.41; C7 1.65 -4.69 2.07; C8 1.68 -5.85 1.32; C9 0.99 -4.12 3.16; H10 0.52 -4.78 3.89; C11 0.79 -2.74 3.23; H12 0.00 -2.34 3.87; Ru(s) 1.71 0.51 0.13; Ru(s) 0.33 -1.80 0.13; Ru(s) -1.11 0.56 0.04; Ru(s) 3.06 -1.81 -0.03; Ru(s) 4.44 -4.20 0.09; Ru(s) 1.65 -4.15 0.02; Ru(s) 0.25 -6.56 0.07; Ru(s) 3.08 -6.57 0.05"}}, "run_times": ["a search for a fragment's poses with the learned potential PET-MAD (76 atoms): 590 s on 16 vCPUs (AMD EPYC).", "a search for a step's saddles with the learned potential PET-MAD (76 atoms): 585 s on 16 vCPUs (AMD EPYC).", "rev-vdW-DF2 search for a saddle and its ends in our DFT code, with the learned potential PET-MAD choosing the steps (76 atoms): 758 s on 16 vCPUs (AMD EPYC).", "rev-vdW-DF2 relaxation of a slab in our DFT code (64 atoms): 29 s on 16 vCPUs (AMD EPYC).", "rev-vdW-DF2 single point on a slab in our DFT code, with a search for lower electronic states, 3 runs (64 to 76 atoms): 16 to 405 s each on 16 vCPUs (AMD EPYC).", "r²SCAN+rVV10 single point on a slab in our DFT code, with a search for lower electronic states, 2 runs (64 to 76 atoms): 130 to 174 s each on 16 vCPUs (AMD EPYC).", "optB88-vdW single point on a slab in our DFT code, with a search for lower electronic states, 2 runs (64 to 76 atoms): 32 to 72 s each on 16 vCPUs (AMD EPYC).", "RPBE single point on a slab in our DFT code, with a search for lower electronic states, 2 runs (64 to 76 atoms): 24 to 66 s each on 16 vCPUs (AMD EPYC).", "searches for saddles and their ends with a learned potential, and not DFT (76 atoms): 8 s on one shared H100.", "rev-vdW-DF2 force constants of an adsorbate by finite differences in our DFT code, 2 runs (76 atoms): 612 to 632 s each on 16 vCPUs (AMD EPYC)."]}